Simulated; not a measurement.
{"material": "amorphous SiO₂/largely crystalline HfO₂ with an oxide layer of 75% Ho and 25% Nb", "family": "dipole layers between amorphous silica and largely crystalline hafnia", "design": {"dopant": "Nb", "codopant": "Ho", "share": 75}, "added_cations_1e14_per_cm2": {"Ho": 5.44, "Nb": 1.81}, "method": "Learned potentials made this structure. NEP89 quenched the two films, and PET-MAD relaxed them, and then, with every mass set to 25 u, melted the middle of the stack at 5000 K, held it at 3200 K for 4.5 ps, cooled it to 1400 K in 9 ps and then to 100 K, and relaxed it. r²SCAN in our DFT code at 500 eV (PAW, Γ point, dipole correction) then relaxed it for up to 12 steps, towards 0.12 eV/Å. Atoms tagged 0 stayed where the potentials put them, and those tagged 2 moved as one body. The undoped stacks' and crystalline oxides' values were calculated beforehand in our DFT code, with the same PAW files. A threshold shift is the vacuum step of a blank, which is the same stack with a layer of HfO₂, less this stack's. The learned potential is poor for open 4f shells, so it melted Y in place of Ho, and only the DFT relaxation tells the two apart. There Ho is trivalent, with its 4f electrons held in the core, so their levels are left out of the gap.", "check_against_measurements": "This method missed its check: for six elements, differences between mean shifts were 0.32 V off, where 0.25 was allowed and predicting no change gives 0.44. That supports a large change's direction, and not its size. The other quantities are unchecked. No measured shift was compared for Ho. No measured shift was compared for Nb.", "limits": "There is no silicon channel, gate metal or fixed charge, and the layer was put at the interface by hand. The potentials have no explicit long-range electrostatics. PET-MAD's energies favour large dipoles more than r²SCAN's do, so it probably exaggerates differences between layers. The slab's free faces can set its gap. The melt's height is fixed by an assumed volume for each oxide, which the added thickness mostly repeats.", "note": "This is one small glass. Its step scatters from glass to glass by 0.6 to 1.2 V, depending on the layer, so only the mean of many is a prediction. A state's shares are as our DFT code divides it among the atoms, and another division would give other shares.", "caution": "Some of these results are doubtful; see the notes after them.", "zero_of_the_shifts": "The blank only adds HfO₂ to HfO₂, which should shift nothing, yet its vacuum step lies 0.26 ± 0.05 V from that of the stack with no layer, for an unknown cause. So the zero of these shifts is unsure by about that much, and those from the blank were mostly more negative than the measured ones.", "threshold_shift_of_all_cells_V": {"mean": -0.393, "standard_error": 0.077, "cells": 127, "mean_from_the_stack_with_no_layer": -0.137}, "r2SCAN": {"vacuum_step_hafnia_less_silica_eV": 0.471, "slab_gap_eV": 1.714, "highest_filled_state_shares": {"O": 0.95, "Si": 0.0, "Hf": 0.04, "Ho": 0.0, "Nb": 0.0}, "lowest_empty_state_shares": {"O": 0.47, "Si": 0.53, "Hf": 0.0, "Ho": 0.0, "Nb": 0.0}, "threshold_shift_V": -1.498, "largest_force_left_eV_per_angstrom": 0.099, "dopants": {"Ho": {"effective_coordination_number": 5.18, "oxygen_bond_angstrom": 2.265, "share_of_its_oxygens_on_Si": 0.31, "share_of_its_oxygens_on_Hf": 0.54}, "Nb": {"effective_coordination_number": 4.76, "oxygen_bond_angstrom": 1.915, "share_of_its_oxygens_on_Si": 0.0, "share_of_its_oxygens_on_Hf": 0.5}}, "Si_O_Si_bridges": 43, "oxygens_on_one_Si": 9, "O_O_bonds": 0}, "structure_from_the_learned_potentials": {"cell_angstrom": [10.5, 10.5, 29.0], "elements": "O Si O Si O O O O O O Si O Si O O O O Si O Si O O O Si O O Si O O O O Si Si Si O O Si O Si O O O O O O O Si Si Si O Si O Si Si O Si O O O O Si O Si Si O O O O O O Si O O Hf O O O O O O O Hf O O Hf O O Hf Hf Hf Hf O O O O O Hf O O O O O Hf O Hf Hf Hf O Hf O Hf Hf O O O Hf O Hf Hf O O O O Hf O O O O O O Hf O O Hf O O Hf O O Hf Hf O O O O Ho O O O Ho O O O O O Ho O Ho O Nb O Ho O O Ho Nb", "tags": "1000110001011011010110111001100111110001110011100010011110000100000001001121121222111222111222112121122121211221121121122122122221122211211222111111111111111111111111", "positions_angstrom": [[1.152, 3.675, 9.694], [8.499, 0.38, 6.255], [6.005, 5.307, 7.847], [9.253, 5.872, 6.79], [5.88, 0.929, 11.444], [5.673, 3.46, 10.2], [2.183, 1.842, 8.036], [8.112, 10.235, 7.698], [0.698, 2.908, 6.115], [6.211, 9.396, 9.576], [9.8, 2.844, 6.962], [0.188, 6.032, 10.126], [0.989, 2.158, 9.151], [5.594, 0.103, 7.228], [1.784, 4.772, 12.111], [7.922, 2.749, 11.104], [1.512, 9.627, 7.704], [5.888, 9.78, 11.154], [10.091, 1.973, 8.299], [9.208, 6.541, 9.676], [4.749, 2.422, 19.825], [7.318, 10.379, 5.243], [6.895, 1.346, 9.142], [1.169, 0.743, 14.656], [9.622, 10.105, 11.539], [7.854, 5.862, 5.958], [1.434, 7.113, 5.941], [9.223, 7.938, 13.05], [2.776, 8.274, 9.655], [1.994, 0.681, 5.675], [9.397, 4.352, 7.328], [8.717, 8.76, 11.802], [0.6, 0.25, 11.689], [0.756, 4.697, 10.917], [3.301, 5.817, 18.097], [4.392, 9.329, 11.372], [5.011, 2.874, 6.04], [5.503, 6.865, 5.74], [4.252, 7.87, 5.748], [5.599, 0.823, 15.477], [1.791, 9.684, 11.681], [0.908, 1.212, 10.427], [9.069, 6.907, 8.053], [4.816, 9.271, 5.032], [8.781, 7.889, 10.416], [2.782, 7.46, 12.312], [7.726, 4.543, 14.333], [2.5, 8.381, 8.096], [2.096, 2.129, 6.431], [8.59, 2.023, 6.232], [2.936, 8.604, 11.246], [5.71, 4.23, 5.459], [5.738, 3.947, 8.723], [8.338, 4.29, 11.452], [7.451, 4.759, 12.697], [6.623, 2.023, 10.556], [8.178, 5.282, 10.133], [1.685, 7.072, 7.56], [0.053, 6.23, 5.822], [9.991, 10.393, 5.949], [1.025, 9.971, 6.174], [10.492, 10.48, 15.462], [6.66, 10.376, 8.41], [6.28, 5.552, 6.246], [3.852, 8.416, 7.214], [5.303, 1.534, 5.158], [3.381, 3.003, 6.006], [5.571, 2.79, 7.584], [1.128, 8.597, 5.346], [0.695, 1.061, 13.106], [5.718, 0.02, 5.605], [2.946, 6.941, 5.255], [1.216, 0.386, 20.388], [8.098, 8.971, 18.518], [6.459, 9.232, 22.148], [7.372, 3.066, 14.795], [6.721, 7.413, 17.952], [6.456, 3.986, 22.15], [1.458, 2.216, 15.356], [8.209, 3.66, 23.961], [8.209, 8.911, 23.962], [4.707, 5.1, 22.443], [8.128, 7.69, 20.074], [9.226, 3.1, 16.919], [9.872, 1.073, 19.757], [9.958, 9.234, 22.145], [1.215, 1.217, 23.908], [8.207, 10.349, 22.435], [0.703, 2.889, 17.411], [2.938, 1.222, 19.653], [8.208, 3.652, 18.65], [9.961, 1.259, 21.954], [4.709, 1.217, 23.908], [2.955, 3.987, 22.15], [2.615, 0.002, 14.775], [1.398, 4.464, 16.291], [4.709, 10.348, 22.436], [4.609, 10.476, 20.272], [1.206, 3.658, 23.968], [6.347, 4.852, 18.379], [6.393, 10.123, 18.331], [6.458, 6.51, 21.959], [2.957, 7.764, 23.54], [4.534, 3.718, 16.674], [2.957, 2.511, 23.535], [4.374, 3.982, 18.646], [9.958, 2.513, 23.536], [10.262, 3.01, 19.204], [0.351, 9.545, 17.328], [1.203, 8.911, 23.962], [1.208, 5.098, 22.443], [10.03, 6.774, 19.8], [7.137, 9.204, 11.984], [2.96, 1.264, 21.948], [8.163, 10.4, 20.298], [3.064, 6.77, 19.914], [4.704, 3.658, 23.964], [6.538, 6.444, 19.737], [4.53, 9.173, 18.554], [9.961, 3.983, 22.149], [8.201, 1.221, 23.906], [2.548, 2.96, 18.559], [1.214, 6.47, 23.912], [1.207, 10.35, 22.435], [8.428, 5.244, 20.026], [2.962, 6.514, 21.956], [2.956, 9.238, 22.153], [9.957, 6.509, 21.958], [8.21, 6.469, 23.914], [9.041, 0.305, 17.93], [6.442, 1.178, 19.721], [6.456, 1.26, 21.95], [4.709, 8.907, 23.962], [6.459, 7.761, 23.54], [2.678, 8.492, 19.063], [3.674, 0.47, 17.898], [9.958, 7.766, 23.538], [4.626, 5.269, 20.306], [1.26, 5.826, 20.361], [6.456, 2.512, 23.533], [8.21, 5.099, 22.441], [4.708, 6.467, 23.918], [6.835, 2.254, 17.958], [0.989, 0.944, 17.973], [4.731, 8.464, 16.623], [5.333, 6.027, 16.468], [10.266, 8.721, 19.187], [8.066, 2.384, 20.134], [9.249, 8.346, 16.914], [7.814, 1.461, 16.177], [4.95, 7.735, 19.926], [3.381, 6.365, 15.512], [0.826, 6.602, 14.9], [0.305, 6.228, 17.975], [6.994, 5.814, 15.095], [0.828, 4.543, 14.077], [7.478, 9.18, 15.232], [3.723, 1.738, 16.121], [9.283, 4.978, 14.523], [1.751, 6.32, 16.688], [9.918, 4.164, 11.782], [2.718, 8.134, 14.338], [1.692, 8.29, 16.538], [4.853, 8.684, 13.905], [8.97, 7.264, 15.024], [5.691, 9.44, 15.288]]}, "structure_after_r2SCAN": {"cell_angstrom": [10.5, 10.5, 29.0], "elements": "O Si O Si O O O O O O Si O Si O O O O Si O Si O O O Si O O Si O O O O Si Si Si O O Si O Si O O O O O O O Si Si Si O Si O Si Si O Si O O O O Si O Si Si O O O O O O Si O O Hf O O O O O O O Hf O O Hf O O Hf Hf Hf Hf O O O O O Hf O O O O O Hf O Hf Hf Hf O Hf O Hf Hf O O O Hf O Hf Hf O O O O Hf O O O O O O Hf O O Hf O O Hf O O Hf Hf O O O O Ho O O O Ho O O O O O Ho O Ho O Nb O Ho O O Ho Nb", "tags": "1000110001011011010110111001100111110001110011100010011110000100000001001121121222111222111222112121122121211221121121122122122221122211211222111111111111111111111111", "positions_angstrom": [[1.218, 3.677, 9.64], [8.499, 0.38, 6.255], [6.005, 5.307, 7.847], [9.253, 5.872, 6.79], [5.953, 0.917, 11.478], [5.627, 3.434, 10.183], [2.183, 1.842, 8.036], [8.112, 10.235, 7.698], [0.698, 2.908, 6.115], [6.263, 9.389, 9.576], [9.8, 2.844, 6.962], [0.23, 6.036, 10.072], [1.001, 2.158, 9.142], [5.594, 0.103, 7.228], [1.858, 4.823, 12.022], [7.892, 2.814, 11.064], [1.512, 9.627, 7.704], [5.923, 9.771, 11.169], [10.091, 1.973, 8.299], [9.251, 6.579, 9.674], [5.159, 2.505, 19.774], [7.318, 10.379, 5.243], [6.877, 1.352, 9.137], [1.434, 0.927, 14.542], [9.653, 10.205, 11.582], [7.854, 5.862, 5.958], [1.434, 7.113, 5.941], [9.387, 7.932, 12.945], [2.751, 8.225, 9.65], [1.994, 0.681, 5.675], [9.397, 4.352, 7.328], [8.808, 8.805, 11.769], [0.672, 0.267, 11.675], [0.8, 4.7, 10.862], [3.786, 5.816, 17.957], [4.374, 9.433, 11.202], [5.011, 2.874, 6.04], [5.503, 6.865, 5.74], [4.252, 7.87, 5.748], [5.962, 0.982, 15.477], [1.766, 9.596, 11.687], [0.989, 1.156, 10.362], [9.069, 6.907, 8.053], [4.816, 9.271, 5.032], [8.908, 7.981, 10.354], [3.008, 7.49, 12.334], [8.053, 4.656, 14.298], [2.5, 8.381, 8.096], [2.096, 2.129, 6.431], [8.59, 2.023, 6.232], [2.975, 8.603, 11.23], [5.71, 4.23, 5.459], [5.738, 3.947, 8.723], [8.405, 4.322, 11.412], [7.624, 4.848, 12.697], [6.62, 2.027, 10.558], [8.203, 5.352, 10.127], [1.685, 7.072, 7.56], [0.053, 6.23, 5.822], [9.991, 10.393, 5.949], [1.025, 9.971, 6.174], [10.771, 10.62, 15.32], [6.66, 10.376, 8.41], [6.28, 5.552, 6.246], [3.852, 8.416, 7.214], [5.303, 1.534, 5.158], [3.381, 3.003, 6.006], [5.571, 2.79, 7.584], [1.128, 8.597, 5.346], [0.929, 1.178, 12.994], [5.718, 0.02, 5.605], [2.946, 6.941, 5.255], [1.686, 0.476, 20.236], [8.474, 9.156, 18.402], [6.917, 9.299, 22.028], [7.748, 3.178, 14.772], [6.81, 7.749, 17.946], [6.914, 4.052, 22.03], [1.695, 2.423, 15.201], [8.667, 3.726, 23.84], [8.667, 8.977, 23.841], [5.165, 5.166, 22.323], [8.55, 7.789, 19.875], [9.6, 3.263, 16.893], [10.326, 1.163, 19.654], [10.415, 9.3, 22.025], [1.673, 1.284, 23.788], [8.665, 10.415, 22.315], [1.113, 3.019, 17.322], [3.437, 1.273, 19.524], [8.666, 3.817, 18.632], [10.419, 1.325, 21.834], [5.167, 1.284, 23.787], [3.413, 4.053, 22.03], [2.888, 0.213, 14.703], [1.819, 4.623, 16.253], [5.167, 10.414, 22.316], [5.083, 10.524, 20.137], [1.664, 3.724, 23.848], [6.836, 5.098, 18.222], [6.828, 10.368, 18.15], [6.916, 6.576, 21.838], [3.415, 7.83, 23.42], [5.002, 3.831, 16.476], [3.415, 2.577, 23.415], [4.963, 4.011, 18.459], [10.416, 2.579, 23.416], [10.752, 3.108, 19.136], [0.687, 9.703, 17.152], [1.661, 8.977, 23.842], [1.666, 5.164, 22.322], [10.475, 6.952, 19.712], [7.209, 9.178, 11.937], [3.418, 1.33, 21.828], [8.592, 10.488, 20.176], [3.532, 6.772, 19.782], [5.162, 3.724, 23.844], [6.918, 6.591, 19.669], [5.069, 9.166, 18.436], [10.419, 4.049, 22.029], [8.659, 1.287, 23.785], [3.112, 2.938, 18.246], [1.672, 6.536, 23.792], [1.664, 10.416, 22.315], [8.875, 5.37, 19.975], [3.42, 6.58, 21.836], [3.414, 9.304, 22.033], [10.415, 6.576, 21.838], [8.668, 6.536, 23.793], [9.419, 0.484, 17.814], [6.87, 1.307, 19.656], [6.914, 1.326, 21.829], [5.167, 8.973, 23.841], [6.917, 7.828, 23.42], [3.188, 8.409, 18.766], [4.107, 0.461, 17.795], [10.416, 7.832, 23.417], [5.105, 5.309, 20.162], [1.695, 5.934, 20.229], [6.914, 2.578, 23.413], [8.668, 5.166, 22.32], [5.166, 6.533, 23.797], [7.128, 2.546, 17.973], [1.379, 1.059, 17.767], [5.04, 8.617, 16.365], [5.66, 6.188, 16.374], [10.672, 8.911, 19.04], [8.542, 2.469, 20.041], [9.544, 8.485, 16.801], [8.073, 1.665, 16.233], [5.336, 7.838, 19.989], [3.74, 6.545, 15.404], [1.144, 6.695, 14.875], [0.682, 6.38, 17.882], [7.387, 5.944, 15.086], [1.169, 4.656, 14.089], [7.746, 9.122, 15.03], [4.03, 1.844, 16.12], [9.623, 5.081, 14.373], [2.151, 6.48, 16.631], [9.979, 4.088, 11.631], [3.083, 8.337, 14.321], [2.014, 8.45, 16.363], [5.078, 9.086, 13.661], [9.314, 7.341, 14.947], [6.021, 9.622, 15.101]]}, "notes_on_the_results": {"known_limit": "Where our DFT code holds a lanthanide's 4f shell in the core, it uses pslibrary's PAW files with an added f projector. That projector was set by agreement with VASP, so a repeat in VASP isn't wholly independent. "}, "run_times": ["melt and quench of 2 cells with the learned potential PET-MAD, 64 runs (166 atoms): 2,017 to 4,886 s each on 4 vCPUs (AMD EPYC, Intel Xeon).", "r²SCAN relaxation in our DFT code, 128 runs (166 atoms): 128 to 1,450 s each on 16 vCPUs (AMD EPYC, Intel Xeon).", "HSE06 single point in our DFT code, 4 runs (166 atoms): 413 to 630 s each on 16 vCPUs (AMD EPYC)."]}